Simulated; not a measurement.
{"step": "CHCHCHCHC* + O* → CCHCHCHC* + OH*", "face": "Ru(10-11)", "about": "Part of a network of reactions for the thermal atomic layer deposition of Ru on itself. The slab was cut from the crystal at rev-vdW-DF2's lattice (a = 2.711, c = 4.276 Å), and is 6.5 Å thick, with its lowest 50% of atoms held. In rev-vdW-DF2 its surface energy is 10% above that of the lowest face that was tried, (0001). In rev-vdW-DF2's tests of this slab with Cl, CO and an adatom, a finer k-mesh than the energies' moved an energy of adsorption by up to 0.02 eV (1.0%), a wider cell (where the site was the same) by 0.008 eV (0.4%), and more held layers by 0.09 eV (4.8%), where the percentages are of those energies' mean size.", "method": "Plane-wave PAW DFT in our DFT code. rev-vdW-DF2 made the structures and vibrations, from starts that learned potentials proposed, and r²SCAN+rVV10, optB88-vdW and RPBE are single points on those structures. optB88-vdW is close kin to rev-vdW-DF2, so their agreement shows little, and RPBE has no dispersion, so it binds large fragments too weakly. A star marks what is adsorbed. Each fragment is alone in its cell on a clean face, where a film that grows is crowded and rough. Energies are electronic, with no zero-point energy unless they say so. The slab is Ru56, with its lowest 28 atoms held, in a cell of 0.93 nm² by 25 Å, with a dipole correction. Its k-mesh is 2×2 shifted for structures and 3×3 for energies, which are extrapolated from a Gaussian smearing of 0.2 eV. Each energy had a search for lower electronic states. rev-vdW-DF2's also tested for a magnet, and the other methods have spin only where it found one. Wavenumbers are with the slab held still, so by the reduced mass the stretch of a bond to one of its atoms is too low, by up to about half where that atom is much the lighter. Reactants and products are each at their lowest found, and apart, from runs that aren't among those timed here. Atoms count as bonded within 1.22 times the sum of their covalent radii plus 0.1 Å, and hollows of different stacking aren't told apart.", "search": "The learned potential PET-MAD began 18 scans and 40 guesses with the bonds half made, and refined the lowest, which it also tried at 24 other places. Another learned potential climbed from 32 copies of the lowest tops. DFT tried 3 of the lowest paths, and a lower one may exist. Moves between sites and conformers are taken to be faster than the step. One calculator jumped between all these structures, which is the likely cause of any warning on its trajectory's energy.", "known_errors": ["Against 15 barriers of small molecules on Ru, Rh, Ir and NiAl, derived from measurements (three are those of functionals that match molecular beams, one of them RPBE), the mean absolute error was 0.41 eV (46% of the mean size) in rev-vdW-DF2, 0.50 (55%) in r²SCAN+rVV10, 0.35 (39%) in optB88-vdW and 0.16 (18%) in RPBE. On average rev-vdW-DF2 put the 7 from the gas 0.56 eV (77%) too low, the 5 splittings on the surface 0.29 eV (31%) too low and the 3 recombinations 0.28 eV (22%) too high. In rev-vdW-DF2, 29 differences between them of over 0.2 eV (0.87 on average) were 58% off, and 86% had the right sign. So rev-vdW-DF2 missed our pass mark (0.2 eV and 25%, with differences under 50% off and 85% right in sign). RPBE met it. Trends between faces are barely tested. No measured case had a halogen, a precursor or a large ligand, or was on Mo or a silicide.", "A random 162 steps were searched again on PET-MAD alone, about three times as hard and from another seed. In rev-vdW-DF2 its top was over 0.1 eV lower (about 14% of a typical barrier) in 24, and that much higher in 11. Only 10 of the lower ones were converged saddles that lead to the products, and those were at most 0.5 eV lower.", "As a test of the program alone, VASP made r²SCAN+rVV10 single points on the same structures for 1099 steps of smaller fragments without spin. Its barriers differed from our DFT code's by a mean 0.004 eV (0.6% of their mean size), and by at most 0.03."], "outcome": "The top is a saddle that was converged on DFT's forces, with a negative curvature along its mode. DFT relaxations from its two sides gave the structures before and after it. Those could stop at 0.05 eV/Å, so either may be a shelf and no true minimum.", "top_above_the_reactants_eV": {"rev-vdW-DF2": 1.31, "r²SCAN+rVV10": 1.41, "optB88-vdW": 1.3, "RPBE": 1.34, "range": "0.11 eV, 8% of their mean size (0.11 eV without RPBE)"}, "reaction_energy_eV": {"rev-vdW-DF2": 0.29, "r²SCAN+rVV10": 0.25, "optB88-vdW": 0.25, "RPBE": 0.27, "range": "0.04 eV, 15% of their mean size (0.04 eV without RPBE)", "signs": "agree"}, "rates": {"about": "By transition-state theory, at kT/h over the highest in free energy of the top and the two sides, with no tunnelling, diffusion or count of equivalent paths. Where two fragments meet, a constant is per site, and is to be multiplied by both coverages. The adsorbate's atoms vibrate harmonically on a rigid slab, with imaginary modes and those under 50 cm⁻¹ raised to that, which understates the entropy of what is loosely bound.", "°C": [200, 300, 400], "forward": {"rev-vdW-DF2_zero_point_change_to_the_top_eV": -0.11, "rev-vdW-DF2_prefactor_over_the_top_at_300_°C_per_s": "8.2e+12", "log10_rate_constant_per_s": {"rev-vdW-DF2": [0.1, 2.4, 4.0], "r²SCAN+rVV10": [-1.0, 1.5, 3.2], "optB88-vdW": [0.2, 2.5, 4.1], "RPBE": [-0.2, 2.1, 3.8], "range": [1.2, 1.0, 0.9], "range_without_RPBE": [1.2, 1.0, 0.9]}}, "backward": {"rev-vdW-DF2_zero_point_change_to_the_top_eV": -0.13, "rev-vdW-DF2_prefactor_over_the_top_at_300_°C_per_s": "2.9e+12", "log10_rate_constant_per_s": {"rev-vdW-DF2": [2.9, 4.6, 5.8], "r²SCAN+rVV10": [1.5, 3.4, 4.8], "optB88-vdW": [2.7, 4.4, 5.6], "RPBE": [2.4, 4.2, 5.4], "range": [1.4, 1.2, 1.0], "range_without_RPBE": [1.4, 1.2, 1.0]}}}, "in_rev-vdW-DF2": {"apart": {"CHCHCHCHC*": "C to 4 Ru; C to 1 Ru (×3); C to 3 Ru", "O*": "O to 3 Ru", "CCHCHCHC*": "C to 3 Ru; C to 1 Ru (×2); C to 4 Ru", "OH*": "O to 3 Ru"}, "along_the_path": {"before": {"eV_against_the_top_on_the_structures_mesh": -1.09, "parting_C8–H9_Å": 1.13, "forming_H9–O10_Å": 3.63, "bonded": "C to 4 Ru; C to 1 Ru (×3); C to 3 Ru; O to 3 Ru"}, "top": {"eV_against_the_top_on_the_structures_mesh": 0.0, "parting_C8–H9_Å": 1.43, "forming_H9–O10_Å": 1.36, "bonded": "C to 4 Ru; C to 1 Ru (×3); C to 3 Ru; O to 2 Ru"}, "after": {"eV_against_the_top_on_the_structures_mesh": -0.68, "parting_C8–H9_Å": 2.34, "forming_H9–O10_Å": 0.98, "bonded": "C to 4 Ru; C to 1 Ru (×3); C to 3 Ru; O to 2 Ru"}}, "at_the_top": {"bonds_to_the_slab_Å": {"C1–Ru(s)": [2.04, 2.1, 2.19, 2.4], "C2–Ru(s)": [2.22], "C4–Ru(s)": [2.29], "C6–Ru(s)": [2.29], "C8–Ru(s)": [2.08, 2.11, 2.15], "O10–Ru(s)": [1.98, 1.99]}, "own_bonds_Å": {"C1–C2": 1.43, "C2–C4": 1.43, "C4–C6": 1.47, "C6–C8": 1.43}, "bader_charge_e": -1.73, "bader_charges_e": {"C1": -0.54, "C2": -0.06, "C4": -0.1, "C6": -0.06, "C8": -0.58, "O10": -0.9}, "work_function_eV": {"clean": 5.2, "with_it": 4.77}, "d_band_centre_of_the_bonded_atoms_when_clean_eV": -1.38, "largest_move_of_a_slab_atom_Å": 0.16, "wavenumbers_cm-1": "1536i 176 215 271 289 308 340 358 418 457 476 487 514 543 764 800 839 866 909 1057 1085 1155 1176 1212 1315 1358 1388 3009 3029 3058", "structure_Å": "C1 0.00 0.00 0.96; C2 -0.45 -0.82 2.04; H3 0.24 -1.42 2.64; C4 -1.86 -1.04 2.24; H5 -2.11 -1.86 2.92; C6 -2.99 -0.15 1.94; H7 -3.90 -0.41 2.50; C8 -2.94 1.09 1.24; H9 -4.31 1.47 1.39; O10 -5.64 1.21 1.40; Ru(s) 1.30 1.14 -0.23; Ru(s) 1.40 -1.51 -0.28; Ru(s) -1.28 1.27 0.01; Ru(s) -1.22 -1.61 0.11; Ru(s) -3.48 -0.26 -0.30; Ru(s) -3.51 2.57 -0.22; Ru(s) -6.19 2.58 0.07; Ru(s) -6.11 -0.22 0.10"}}, "run_times": ["a search for a fragment's poses with the learned potential PET-MAD (65 atoms): 581 s on 16 vCPUs (Intel Xeon).", "a search for a step's saddles with the learned potential PET-MAD (66 atoms): 1,167 s on 16 vCPUs (Intel Xeon).", "rev-vdW-DF2 search for a saddle and its ends in our DFT code, with the learned potential PET-MAD choosing the steps, 2 runs (66 atoms): 356 to 1,264 s each on 16 vCPUs (AMD EPYC, Intel Xeon).", "rev-vdW-DF2 relaxation of a slab in our DFT code (56 atoms): 27 s on 16 vCPUs (AMD EPYC).", "rev-vdW-DF2 single point on a slab in our DFT code, with a search for lower electronic states, 3 runs (56 to 66 atoms): 19 to 386 s each on 16 vCPUs (AMD EPYC).", "r²SCAN+rVV10 single point on a slab in our DFT code, with a search for lower electronic states, 2 runs (56 to 66 atoms): 107 to 133 s each on 16 vCPUs (AMD EPYC).", "optB88-vdW single point on a slab in our DFT code, with a search for lower electronic states, 2 runs (56 to 66 atoms): 68 to 78 s each on 16 vCPUs (Intel Xeon).", "RPBE single point on a slab in our DFT code, with a search for lower electronic states, 2 runs (56 to 66 atoms): 29 to 115 s each on 16 vCPUs (AMD EPYC, Intel Xeon).", "searches for saddles and their ends with a learned potential, and not DFT (66 atoms): 17 s on one shared H100.", "rev-vdW-DF2 force constants of an adsorbate by finite differences in our DFT code, 2 runs (66 atoms): 493 to 644 s each on 16 vCPUs (AMD EPYC)."]}